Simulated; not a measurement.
{"material": "amorphous As₃₉S₄₀Se₂₁", "family": "selector and phase-change alloys", "design": {"base": "Se", "second": "As", "second_percent": 39, "third": "S", "third_percent": 40, "fourth": null, "fourth_percent": 0}, "nominal_atomic_percent": {"As": 39.0, "S": 40.0, "Se": 21.0}, "method": "A learned potential (a NEP) cooled 6 melts of about 100 atoms (starting temperature 1200 K) at 0.7 K/ps, under 0.3 GPa, and another, PET-MAD, annealed them. r²SCAN+rVV10 then relaxed each glass's atoms and volume at 0 K. The melts were cooled under a load, which was chosen to bring six trial glasses near their measured densities. So fast a quench leaves more disorder than a real glass has, and the composition may really crystallise or unmix. VASP then calculated the cells in r²SCAN+rVV10 at one k-point, without spin. A cell counts as relaxed if no force is over 0.15 eV/Å. A learned potential proposes how the ions follow a strain or a field, and directions in which it slides are pinned. That can leave one cell's modulus a fifth too high. The moduli are Voigt's averages, an upper bound. Neighbours are counted within 0.4 Å of the sum of their covalent radii but not across four-membered rings, and their means are over the atoms. The mean bond length averages each kind of bond's median. The formation energy is from the elements' crystals and molecules, whose runs had their own cutoff and k-meshes, with no correction. The electrons' responses are plain r²SCAN's. The spectrum is of independent electrons on a finer mesh, with the empty bands raised by HSE06's shift. Tauc's line is fitted where α is 100,000 to 400,000 per cm. The index is at 1550 nm, from that spectrum alone. The index leaves out the defects' absorption, below the Tauc gap or under 0.25 eV in r²SCAN. A nearly gapless cell's index can be a fifth from the others'.", "check_against_measurements": {"summary": "Against measurements on chalcogenide films and glasses, this method's mean error, and its root-mean-square error in a change, were: density 3% low and 4% (32 cases, and 1 with no value); Young's modulus 14% low and 20% (32 cases); index 7% high and 11% (18 cases); dielectric constant κ 4% high and 24% (8 cases, and 2 with no value); Tauc gap 22% low and 29% (27 cases). Over amorphous materials of all sorts, they were 1% high and 2% for 50 bond lengths, and 1% high and 13% for 53 coordination numbers. Between like materials the Tauc gap did no better than predicting no change. There were too few cases to judge dielectric constant κ. No formation energy or thermal conductivity was compared.", "properties": {"density": {"bar": "met", "least_change_taken_as_resolved": "10%"}, "Young's modulus": {"bar": "missed, with an error in a change of 20%, against a bar of 13% and 44% for predicting no change", "least_change_taken_as_resolved": "22%"}, "refractive index": {"bar": "missed, with an error in a change of 11%, against a bar of 3.5% and 22% for predicting no change", "least_change_taken_as_resolved": "13%"}, "mean bond length": {"bar": "missed, with an error in a change of 2.7% among films, against a bar of 2% and 22% for predicting no change", "least_change_taken_as_resolved": "4%"}, "mean coordination number": {"bar": "missed, with an error in a change of 13% (15% among films), against a bar of 10% and 69% for predicting no change", "least_change_taken_as_resolved": "17%"}}, "failed": {"Tauc gap, between like materials": "an error in a change of 29%, against a bar of 9% and 24% for predicting no change"}}, "remarks": ["Tauc's line is fitted to the cells' mean r²SCAN spectrum of independent electrons, raised by that much, where α is 100,000 to 400,000 cm⁻¹."], "density_g_per_cm3": {"mean": 3.551, "standard_error": 0.016, "cells": 6}, "youngs_modulus_gpa": {"mean": 15.051, "standard_error": 0.636, "cells": 6}, "refractive_index": {"mean": 2.549, "standard_error": 0.008, "cells": 4}, "static_dielectric_constant": {"mean": 8.832, "standard_error": 0.044, "cells": 4}, "tauc_gap_ev": {"mean": 1.953, "standard_error": 0.029, "cells": 4}, "mean_coordination": {"mean": 2.39, "standard_error": 0.001, "cells": 6}, "mean_bond_length_angstrom": {"mean": 2.328, "standard_error": 0.002, "cells": 6}, "formation_energy_ev_per_atom": {"mean": -0.06, "standard_error": 0.004, "cells": 6}, "reuss_lower_bound_on_youngs_modulus_gpa": 12.013, "neighbours": {"As": {"As": {"number": 0.068, "median_distance_angstrom": 2.52}, "S": {"number": 1.944, "median_distance_angstrom": 2.279}, "Se": {"number": 0.996, "median_distance_angstrom": 2.428}}, "S": {"As": {"number": 1.896, "median_distance_angstrom": 2.279}, "S": {"number": 0.058, "median_distance_angstrom": 2.034}, "Se": {"number": 0.033, "median_distance_angstrom": 2.197}}, "Se": {"As": {"number": 1.849, "median_distance_angstrom": 2.428}, "S": {"number": 0.063, "median_distance_angstrom": 2.197}, "Se": {"number": 0.095, "median_distance_angstrom": 2.35}}}, "spectrum": {"note": "Near and below the gap it includes the defect states that so fast a quench leaves.", "photon_energy_ev": [1.0, 1.5, 2.0, 2.5, 3.0, 3.5, 4.0, 4.5, 5.0], "epsilon_2": [0.0, 0.0, 0.033, 1.337, 3.836, 6.007, 7.728, 8.546, 8.606]}, "notes_on_the_results": {"remarks": ["HSE06's highest filled and lowest empty levels at Γ, which may be a defect's, lie 2.14, 2.02, 2.20, 2.06 eV apart in the cells. It puts the six levels on each side of the gap 0.58 eV further apart, on average, than r²SCAN does.", "The cells' own indices are 2.551, 2.568, 2.549, 2.528, and those cells' mean density is 3.564 g/cm³."]}, "run_times": ["melt and quench on a learned NEP in LAMMPS, and an anneal on PET-MAD-S 1.6, 6 runs (98 to 102 atoms): 779 to 1,226 s each on 4 vCPUs (AMD EPYC, Intel Xeon).", "r²SCAN+rVV10 relaxation in VASP, 6 runs (98 to 102 atoms): 413 to 1,302 s each on 16 vCPUs (AMD EPYC, Intel Xeon).", "r²SCAN response to a field in VASP, 4 runs (98 to 102 atoms): 949 to 1,928 s each on 16 vCPUs (AMD EPYC, Intel Xeon).", "r²SCAN+rVV10 force constants in VASP, 4 runs (98 to 102 atoms): 506 to 708 s each on 16 vCPUs (AMD EPYC, Intel Xeon).", "r²SCAN+rVV10 elastic constants in VASP, 6 runs (98 to 102 atoms): 616 to 1,120 s each on 16 vCPUs (AMD EPYC, Intel Xeon).", "HSE06 levels in VASP, 4 runs (98 to 102 atoms): 138 to 269 s each on 16 vCPUs (AMD EPYC).", "r²SCAN optical spectrum in VASP, 4 runs (98 to 102 atoms): 492 to 813 s each on 16 vCPUs (AMD EPYC)."]}